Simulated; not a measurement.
{"formula": "Sr2AgO2F2", "space_group": "I4/mmm", "property": "optical response and colour of a metal", "method": {"name": "r²SCAN", "program": "dft", "known_error": "In our tests on 21 metals, its reflectance near 633 nm missed the measured one by 4 percentage points in the median, but by 19 to 28 in copper, TiN and AuAl₂, and in an earlier test by 38 in VN."}, "notes": ["The spectrum is that of independent particles, without local fields or spin–orbit coupling. The free electrons' damping isn't calculated, but taken as 0.1 eV. The transitions between bands are smeared by 0.1 eV, and their lifetimes, which would smooth peaks and dips, are left out.", "A reflectance is a flat surface's at normal incidence, and the colour is that of its mirror reflection in daylight. They and ε are means over polarisations. The film is free-standing and has that mean ε, and the sunlight is AM1.5G. The sphere is far smaller than the wavelength, and a value for a range is a mean over photon energy. The dip is the lowest clear local minimum from 390 to 750 nm, and its place is only rough.", "The lowest plasmon is taken as the first energy at which ε₁ rises through zero with an ε₂ under 2, or under 5 if that zero is sharp. The strongest peak of energy loss can lie far higher."], "caution": "The crystal's structure or ground state is in some doubt; see the notes after the results.", "structure": {"cell": {"a": 4.173, "c": 12.455}, "sites": [["Ag", "2a", 0, 0, 0], ["Sr", "4e", 0, 0, 0.3634], ["O", "4c", 0, 0.5, 0], ["F", "4d", 0, 0.5, 0.25]], "relaxed_in": "r²SCAN", "starting_structure": "a calculated one, made by putting other elements into a structure from the Materials Project or the Crystallography Open Database and relaxing it with the learned potential PET-OMat"}, "values": {"unscreened_plasma_energy_of_free_electrons_eV": 3.4, "least_unscreened_plasma_energy_over_polarisations_eV": 0.0, "polarisation_of_plasmon_and_onset": "across c", "lowest_plasmon_eV": 2.16, "interband_onset_eV": 3.33, "width_of_clear_window_above_plasmon_eV": 1.16, "reflectance_percent": {"450 nm": 4, "550 nm": 7, "633 nm": 46, "650 nm": 49}, "permittivity_at_633_nm": {"ε1": 0.44, "ε2": 0.28}, "dip_in_reflectance": {"wavelength_nm": 450, "reflectance_percent": 4}, "interband_ε2": {"0.5 eV": 0.0, "0.75 eV": 0.0, "1 eV": 0.0, "1.25 eV": 0.01, "1.5 eV": 0.1, "2 eV": 0.12, "3 eV": 0.22, "5 eV": 1.0}, "colour_CIELAB": {"L*": 47, "a*": 43, "b*": 40, "C*": 58}, "sunlight_absorbed_by_an_opaque_piece_percent": 58, "daylight_through_a_10_nm_film_percent": 97, "width_of_hyperbolic_range_eV": 1.78, "absorption_of_a_small_sphere_in_water_um2_per_um3": {"400 to 700 nm": 6.0, "700 to 1350 nm": 38}, "mean_interband_ε2_from_800_to_2500_nm": 0.02}, "ground_state": {"method": "r²SCAN", "program": "dft", "energy_above_hull_meV_per_atom": 11, "magnetic_order": "none"}, "notes_on_the_results": {"notes": ["The free electrons' plasma energy is 3.40 eV (4.2 across c and 0.0 along c). The plasmon is given for light polarised across c, where the crystal conducts best. With the transitions between bands, the lowest plasmon lies at 2.16 eV, where that polarisation's ε₁ rises through zero and ε₂, with the free electrons' part, is 0.33. By axis, the lowest plasmons are: 2.16 eV across c and none under 8 eV along c.", "Up to 8 eV, the mean ε₂ of the transitions between bands has local peaks of 0.40 at 2.6 eV, 0.88 at 3.5 eV and 2.0 at 4.4 eV. For light polarised across c, the ε₂ of the transitions between bands first reaches 1 at 3.33 eV. It stays under 1 from the plasmon up to 3.33 eV, which is a clear window of 1.16 eV.", "At 633 nm, by axis, ε is −0.93 + 0.42i across c and 3.2 + 0.01i along c. Depending on the polarisation, it reflects 65% across c and 8% along c, a contrast of 57 points.", "Between 0.5 and 5 eV, a small sphere of it in water absorbs with its most prominent peak at 1.56 eV, where its cross-section for each volume is 175 μm² per μm³ and ε is −3.5 + 0.63i for the polarisation that absorbs most. The sphere's plasmon needs ε₁ near −3.5 and a small ε₂.", "From 0.3 eV, the lowest energy that is looked at, to 2.08 eV the crystal is hyperbolic: ε₁ is negative for one polarisation and positive for another, and in both larger in size than ε₂. The loss matters least at 1.20 eV, where ε is −8.4 + 1.0i across c and 3.1 + 0.00i along c. Its upper end is set by the negative ε₁, and just beyond it ε is −0.33 + 0.36i across c.", "The remaining notes are on the crystal's structure and ground state.", "By the formula's charges, there are holes on its Ag or its anions, which r²SCAN may spread too far. So the real crystal may have moments or a gap, as most other salts with such holes do in our calculations."]}, "run_times": {"this_property": ["r²SCAN single point with independent-particle optics (7 atoms, 576 k-points, 77 bands, k·p interpolation between the k-points): 35 s on 4 vCPUs (AMD EPYC)."]}}